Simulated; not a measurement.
{"film": "amorphous GeO₂", "guest": "Sc", "charge": "+1", "method": "Plane-wave PAW DFT in our DFT code, at Γ, in fixed periodic cells with one added atom of the guest. Many starts were proposed by a learned potential, and r²SCAN found every structure here, with a cutoff of 330 eV, coarse grids and a held total spin. Energies are single points at those structures, with a free spin and the program's search for lower electronic states, in r²SCAN, r²SCAN+rVV10 and PBEsol at 570 eV, and in HSE06 and DD-PBE0 at 510 eV. (The cutoffs are smooth, and the program's warnings quote their upper ends, 10% higher.) Another method may prefer another site, spin or path than r²SCAN's. DD-PBE0 is PBE0 with 1/ε∞ of exact exchange, here 0.4. A full shell with a wide gap was tested for a magnetic state only in r²SCAN. There is no spin–orbit coupling, and no thermal or zero-point term. A cell's highest filled and lowest empty Kohn–Sham levels are given where they lie at the guest, shifted for its images, which can put them outside the gap.", "cells": "The film is modelled by 6 periodic cells, with no surface, which were chosen from 11 for a low energy and a wide gap. First the learned potential PET-MAD-S 1.6 quenched them from the melt at a median rate of about 60 K/ps, with springs to keep hot anions from pairing. r²SCAN, in an earlier build of our DFT code, then aged each by keeping whichever of over 100 local disturbances lowered it, and r²SCAN+rVV10 relaxed it to zero stress. This record uses 2 of them.", "check_against_measurements": "This film and charge haven't been checked. In the method's main check, which it missed, singly charged ions' barriers in SiO₂ and As₂Se₃ were about a quarter too low. Six looser comparisons were from 56% too low to 31% too high, and four disputed or doubtful measurements were missed by factors of 2 to 9.", "known_errors": "Cells' barriers scatter by a median 21% of their mean. A missed chain leaves a barrier too high, and a missed site too low. Searched twice as hard from another seed, 11 barriers under 2.8 eV moved by a mean of 7% (37% at worst). Higher ones are usually too high: 11 moved by a mean of 12% (39% at worst), mostly downwards. The RPA, at r²SCAN's structures, differed from 113 full shells' barriers by a mean of 4%, and VASP's r²SCAN from 14 barriers by 1%. In cells four times as large, 9 barriers at charge +1 moved by a mean of 1.4%, and 3 other saddles weren't found again. Real films have rarer and deeper traps, and other defects, than a few small cells do.", "film_alone": {"atoms_in_a_cell": {"Ge": 36, "O": 72}, "density_g_per_cm3": 3.45, "r²SCAN_permittivity_at_Γ_as_a_median_of_three_cells": {"static": 5.12, "optical": 2.5}, "gap_at_Γ_eV": {"r²SCAN": 4.08, "r²SCAN+rVV10": 4.04, "PBEsol": 3.39, "HSE06": 5.33, "DD-PBE0": 7.73}}, "definitions": "A cell's barrier is the highest top on the lowest chain of hops found that takes the guest from its lowest site to a site at least 10 Å away, and counts from the lowest site. The search, in r²SCAN, pulled the guest from the low sites in many directions, ran elastic bands between some of them, converged the saddles that mattered, and relaxed to both sides of each. The other methods were run only at the first site and r²SCAN's one or two highest tops, so they can miss their own highest. It's that atom's own barrier, with no field and no other defect. The charge is the whole cell's, and the barrier has no correction for its images. The film's strain energy is that of its atoms as they stand, with the guest taken away, over the untouched film. Its lasting change compares the last site with the first, each emptied and relaxed. Two of the film's atoms count as bonded up to 0.33 Å over their covalent radii's sum, unless both are Si, Ge, B or P and they share two or more N, O or C neighbours. A bond is listed as broken or made only if their distance also changes by over 0.5 Å, and a metal's contacts with metals, Si or Ge aren't listed.", "this_charge's_mean_energy_over_the_stablest_at_mid-gap_eV": {"r²SCAN": 0.0, "HSE06": 0.0}, "mean_barrier_eV": {"r²SCAN": 3.85, "r²SCAN+rVV10": 3.78, "PBEsol": 3.53, "HSE06": 4.15, "DD-PBE0": 4.48}, "methods_spread_percent_of_r²SCAN's": 25, "methods_agree_on_the_cells'_order": true, "rates": {"about": "log₁₀ of the rate a second of such a move, from each method's mean barrier, with an assumed prefactor of 10¹³ a second, no field, and the film and the charge unchanged. An error of 0.2 eV is 1.5 powers of ten at 400 °C.", "100 °C": {"r²SCAN": -39.0, "r²SCAN+rVV10": -38.1, "PBEsol": -34.7, "HSE06": -43.1, "DD-PBE0": -47.5, "r²SCAN's_slowest_and_fastest_cells": [-46.4, -31.5]}, "400 °C": {"r²SCAN": -15.8, "r²SCAN+rVV10": -15.3, "PBEsol": -13.4, "HSE06": -18.1, "DD-PBE0": -20.5, "r²SCAN's_slowest_and_fastest_cells": [-19.9, -11.7]}}, "by_cell": {"cell 1": {"search": "8 paths that a learned potential proposed, 201 pulls (58 of them drawing together atoms of the film that had lost a bond) and 7 bands met 200 sites and 30 converged saddles, in 13,081 force calls, of which the last 7,496 gained little or nothing.", "barrier_eV": {"r²SCAN": 4.4, "r²SCAN+rVV10": 4.3, "PBEsol": 4.09, "HSE06": 4.78, "DD-PBE0": 5.2}, "r²SCAN": {"lowest_site": {"film's_bonds_changed": {"broken": {"Ge–O": 1}}, "neighbours_Å": "O 1.88, O 2.08, O 2.13, O 2.16, O 2.25, O 2.93", "guest's_Bader_charge_e": 2.14, "cell's_moment_μB": 0, "highest_filled_level": {"over_the_film's_valence_edge_eV": -0.08, "share_on_the_guest": 0.01}, "film's_strain_energy_eV": 6.47, "atoms_within_3.6_Å_of_the_guest_xyz": "O 0.29 1.61 -0.93; O -1.90 0.41 0.75; O -0.86 -1.91 0.38; O 1.95 -0.68 0.63; O -0.02 -0.34 2.22; Ge -1.76 -1.13 1.97; O 0.92 -1.04 -2.57; Ge 1.48 -1.23 2.33; Ge 0.12 2.20 -2.54; Ge 3.57 -0.04 0.27"}, "highest_top": {"distance_from_the_lowest_site_Å": 10.3, "film's_bonds_changed_since_then": {"broken": {"Ge–O": 3}, "made": {"Ge–O": 3}}, "neighbours_Å": "O 1.90, O 2.18, O 2.40, O 2.62, O 2.62, O 2.71", "guest's_Bader_charge_e": 2.17, "cell's_moment_μB": 0, "lowest_empty_level": {"over_the_film's_valence_edge_eV": 2.37, "share_on_the_guest": 0.86}, "film's_strain_energy_eV": 8.14, "atoms_within_3.6_Å_of_the_guest_xyz": "O 1.07 -0.18 -1.56; O -1.43 -0.68 -1.51; O -2.01 -0.91 0.95; O -1.86 1.74 -0.61; O 2.39 0.81 0.70; O 0.58 -0.72 2.54; Ge -2.05 -2.01 -0.50; O -0.56 -2.90 -0.41; Ge -2.42 0.76 -2.01; Ge 3.15 0.45 -0.89"}, "hops": [{"top_eV": 1.01, "neighbours_at_the_top_Å": "O 1.86, O 2.00, O 2.12, O 2.62, O 2.66", "next_site_eV": 0.84, "neighbours_there_Å": "O 1.88, O 2.01, O 2.09, O 2.25, O 2.77", "guest_moves_Å": 2.2, "film's_largest_move_Å": 0.8}, {"top_eV": 2.18, "top_is": "the highest point of a pull or a band, as no saddle converged", "neighbours_at_the_top_Å": "O 1.83, O 2.02, O 2.13, O 2.72, O 2.91", "next_site_eV": 1.72, "neighbours_there_Å": "O 1.85, O 2.11, O 2.14, O 2.19, O 2.41", "guest_moves_Å": 3.2, "film's_largest_move_Å": 1.2, "lesser_sites_passed": 1}, {"top_eV": 3.18, "neighbours_at_the_top_Å": "O 2.06, O 2.09, O 2.14, O 2.18, O 2.21, O 2.34", "next_site_eV": 2.38, "neighbours_there_Å": "O 1.92, O 2.09, O 2.21, O 2.26, O 2.27, O 2.58", "guest_moves_Å": 1.1, "film's_largest_move_Å": 1.5}, {"top_eV": 4.13, "top_is": "the highest point of a pull or a band, as no saddle converged", "neighbours_at_the_top_Å": "O 1.84, O 2.00, O 2.29, O 2.31, O 2.64", "next_site_eV": 1.69, "neighbours_there_Å": "O 1.85, O 2.21, O 2.27, O 2.29, O 2.45, O 2.48", "guest_moves_Å": 3.2, "film's_largest_move_Å": 0.6, "lesser_sites_passed": 1}, {"top_eV": 4.4, "neighbours_at_the_top_Å": "O 1.90, O 2.18, O 2.40, O 2.62, O 2.62, O 2.71", "next_site_eV": 3.54, "neighbours_there_Å": "O 1.84, O 2.15, O 2.16, O 2.19, O 2.31", "guest_moves_Å": 3.6, "film's_largest_move_Å": 1.5, "lesser_sites_passed": 1}], "film's_bonds_changed_at_the_end": {"broken": {"Ge–O": 3}, "made": {"Ge–O": 4}}, "lasting_change_in_the_film_eV": 3.24}}, "cell 2": {"search": "10 paths that a learned potential proposed, 660 pulls (168 of them drawing together atoms of the film that had lost a bond) and 14 bands met 362 sites and 60 converged saddles, in 31,292 force calls, of which the last 7,521 gained little or nothing.", "barrier_eV": {"r²SCAN": 3.3, "r²SCAN+rVV10": 3.25, "PBEsol": 2.97, "HSE06": 3.51, "DD-PBE0": 3.76}, "r²SCAN": {"lowest_site": {"film's_bonds_changed": {"broken": {"Ge–O": 1}}, "neighbours_Å": "O 1.89, O 2.09, O 2.19, O 2.19, O 2.29, O 2.50, O 2.59", "guest's_Bader_charge_e": 2.13, "cell's_moment_μB": 0, "highest_filled_level": {"over_the_film's_valence_edge_eV": -0.28, "share_on_the_guest": 0.01}, "film's_strain_energy_eV": 6.55, "atoms_within_3.6_Å_of_the_guest_xyz": "O 0.26 -1.87 0.00; O 1.83 1.02 0.04; O -0.50 2.12 0.20; O 0.34 0.88 -1.98; O -1.70 -0.42 1.47; O 0.72 -0.19 2.39; O -2.39 -0.41 -0.93; Ge 0.98 2.50 -0.99; Ge -0.79 -1.03 2.85; Ge -2.86 -1.38 0.47; Ge -0.59 -3.15 0.83; Ge -1.89 2.71 1.11; Ge 3.47 0.39 -0.06"}, "highest_top": {"distance_from_the_lowest_site_Å": 5.4, "film's_bonds_changed_since_then": {"broken": {"Ge–O": 1}, "made": {"Ge–O": 1}}, "neighbours_Å": "O 1.84, O 2.06, O 2.19, O 2.22", "guest's_Bader_charge_e": 2.13, "cell's_moment_μB": 0, "film's_strain_energy_eV": 7.83, "atoms_within_3.6_Å_of_the_guest_xyz": "O -1.44 -0.97 -0.62; O 0.93 -1.70 0.68; O 0.61 1.62 -1.34; O 0.05 0.23 2.21; Ge 0.67 -1.51 2.45; O 2.84 0.11 -1.15; Ge 2.08 1.17 -2.31; Ge -3.02 -1.67 -0.30"}, "hops": [{"top_eV": 2.58, "top_is": "the highest point of a pull or a band, as no saddle converged", "neighbours_at_the_top_Å": "O 1.86, O 1.91, O 2.08, O 2.58, Ge 2.85", "next_site_eV": 1.73, "neighbours_there_Å": "O 1.87, O 2.12, O 2.21, O 2.37, O 2.39", "guest_moves_Å": 2.8, "film's_largest_move_Å": 3.0, "lesser_sites_passed": 3}, {"top_eV": 2.61, "top_is": "the highest point of a pull or a band, as no saddle converged", "neighbours_at_the_top_Å": "O 1.86, O 1.97, O 2.10, O 2.86", "next_site_eV": 1.81, "neighbours_there_Å": "O 1.91, O 1.96, O 2.18, O 2.42, O 2.46, O 2.47", "guest_moves_Å": 0.3, "film's_largest_move_Å": 1.6, "lesser_sites_passed": 3}, {"top_eV": 3.24, "neighbours_at_the_top_Å": "O 1.87, O 1.92, O 2.38, Ge 2.68, O 2.85", "next_site_eV": 1.4, "neighbours_there_Å": "O 1.90, O 2.03, O 2.10, O 2.14, O 2.51, O 2.66", "guest_moves_Å": 3.4, "film's_largest_move_Å": 1.7, "lesser_sites_passed": 1}, {"top_eV": 2.88, "top_is": "the highest point of a pull or a band, as no saddle converged", "neighbours_at_the_top_Å": "O 1.90, O 1.91, O 2.13, O 2.28, O 2.32, Ge 2.64", "next_site_eV": 0.2, "neighbours_there_Å": "O 1.90, O 1.92, O 2.20, O 2.20, O 2.42, O 2.81", "guest_moves_Å": 2.2, "film's_largest_move_Å": 2.3}, {"top_eV": 3.3, "neighbours_at_the_top_Å": "O 1.84, O 2.06, O 2.19, O 2.22", "next_site_eV": 1.6, "neighbours_there_Å": "O 1.91, O 1.92, O 2.31, O 2.36, O 2.54", "guest_moves_Å": 7.6, "film's_largest_move_Å": 2.5, "lesser_sites_passed": 8}, {"top_eV": 2.76, "top_is": "the highest point of a pull or a band, as no saddle converged", "neighbours_at_the_top_Å": "O 1.93, O 1.94, O 2.12, O 2.41, O 2.53, O 2.59", "next_site_eV": 1.56, "neighbours_there_Å": "O 1.95, O 1.96, O 2.12, O 2.17, O 2.25", "guest_moves_Å": 2.2, "film's_largest_move_Å": 3.3}], "film's_bonds_changed_at_the_end": {"broken": {"Ge–O": 4}, "made": {"Ge–O": 3}}, "lasting_change_in_the_film_eV": 6.12}}}, "doubts": ["Some of these results are doubtful; see the notes after them."], "notes_on_the_results": {"doubts": ["At the highest top in cell 1, in r²SCAN, r²SCAN+rVV10, PBEsol and HSE06, an electron lies in the film, away from the guest.", "In cell 1 the guest leaves the film damaged, so a lower way probably exists, which may be a collective one.", "In cell 2 the guest leaves the film damaged, so a lower way probably exists, which may be a collective one.", "In the single step over the highest top in cell 2, one of the film's atoms moves 1.6 Å, and the guest only 0.2 Å. That may be what frees the guest, or a lower chain may avoid it."]}, "run_times": ["further relaxations at one charge, in r²SCAN at the searches' cutoff, in our DFT code, 2 runs (109 atoms): 88 to 93 s each on one H100.", "a stretch of the search for hops, in r²SCAN at the searches' cutoff, in our DFT code, 4 runs (109 atoms): 368 to 2,811 s each on one H100.", "searches for saddles and their ends with a learned potential, and not DFT, 4 runs (109 atoms): 253 to 579 s each on one shared H100.", "saddles from proposed paths, in r²SCAN at the searches' cutoff, in our DFT code, 2 runs (109 atoms): 246 to 322 s each on one H100.", "bands that could complete a lower chain, in r²SCAN at the searches' cutoff, in our DFT code, 2 runs (109 atoms): 23 to 24 s each on one H100.", "single points in r²SCAN, with the search for lower states, in our DFT code, 8 runs (108 to 109 atoms): 66 to 1,527 s each on 8 vCPUs (AMD EPYC 9755).", "single points in r²SCAN, then r²SCAN+rVV10, then PBEsol, with the search for lower states, in our DFT code, 5 runs (109 atoms): 200 to 339 s each on 8 vCPUs (AMD EPYC 9755).", "single points in HSE06, then DD-PBE0, with the search for lower states, in our DFT code, 5 runs (109 atoms): 30 to 38 s each on one H100.", "relaxations of the film with the guest taken out, in r²SCAN at the searches' cutoff, in our DFT code, 2 runs (108 atoms): 691 to 1,009 s each on 4 vCPUs (AMD EPYC 9755)."]}